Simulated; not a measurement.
{"material": "Fm-3m Co₂MnSi(111) on P6₃/mmc Ru(0001)", "family": "joints between two conductors", "design": {"substrate": "Ru", "film": "Co2MnSi", "fit": 1}, "method": "One abrupt interface between two stoichiometric slabs in vacuum, at 0 K, with the film strained to the substrate. Indices are on the axes of each space group's standard setting. Each crystal was relaxed beforehand in r²SCAN+rVV10 in VASP. The learned potential PET-MAD ranked its faces and endings, and with D3 chose the arrangement, and but for magnetic metals and some other magnets set the film's thinning and inner displacements and each slab's far face, which DFT holds as they are. r²SCAN+rVV10 in our DFT code (PAW, 480 eV, dipole correction) relaxed up to 6 Å on each side of the interface, and the same atoms of each slab alone, for up to three pairs of endings. The values are those of the pair with the highest work of separation less the cost of its two cuts, which is the potential's less what the bare slabs gain in DFT.", "check_against_measurements": {"summary": "The works were compared with published values for 30 pairs. The 6 pairs of solid elements, whose values rest on estimated surface energies, were 0.27 J/m² off (root mean square), but the 24 of a metal on a carbide, nitride or boride, mostly measured as liquid drops and then raised by 28% (the median by which the solid metals' calculated surface energies exceed their liquids' measured surface tensions), were 1.3 J/m² too high on average, and their differences hardly beat predicting none (1.15 against 1.26 J/m²). The work functions of 41 faces, nearly all of elements, were 0.31 eV off, and 0.11 eV too low on average. Works between other compounds, and the distance, are unchecked. About a fifth of the library was added after this comparison: most of its magnets, ordered alloys and semimetals, every crystal of over 24 atoms, and those with Pr, Nd or a noble gas.", "properties": {"work of separation": {"bar": "missed, with an error in a change of 1.18 J/m², against a bar of 0.45 and 1.44 for predicting no change", "least_change_taken_as_resolved": "1.45 J/m²"}, "contact potential": {"bar": "missed, with an error in a change of 0.41 eV, against a bar of 0.30 and 0.82 for predicting no change", "least_change_taken_as_resolved": "0.45 eV"}}}, "warnings": ["Nothing tests how far the two crystals would react in time, or whether this interface could be grown. Other faces, endings or oxygen contents can give very different values."], "substrate": {"formula": "Ru", "space_group": "P6_3/mmc", "lattice_lengths_A": [2.699, 2.699, 4.267], "face": "(0001)", "cells_in_the_ending": 1, "outer_planes_before_relaxing": "Ru, Ru at 2.1 Å", "bare_work_function_eV": 5.14}, "film": {"formula": "Co2MnSi", "space_group": "Fm-3m", "lattice_lengths_A": [5.573, 5.573, 5.573], "face": "(111)", "cells_in_the_ending": 1, "outer_planes_before_relaxing": "Si, Co at 0.8 Å, Mn at 1.6 Å, Co at 2.4 Å", "on_the_relaxed_bare_face": "each element's outermost atom lies at a depth of 0.0 Å for Si, 0.6 Å for Co and 1.2 Å for Mn", "note": "The lattice lengths are the unstrained crystal's, and the bare levels the strained film's.", "bare_work_function_eV": 5.37}, "fit": "3 cells of Co₂MnSi(111) on 7 of Ru(0001), with [1-21] along [5-4-10], in 44.2 Å² and 90 atoms; the film is strained by +4.6% and +4.6% in the plane and −5.1% along its normal", "values": {"work_of_separation_J_per_m2": 4.65, "shortest_distance_across_A": 2.21, "contact_potential_eV": 0.22}, "standard_errors": {"work_of_separation_J_per_m2": 0.08, "contact_potential_eV": 0.57, "shortest_distance_across_A": 0.03}, "definitions": {"work_of_separation_J_per_m2": "The energy to part the interface into two relaxed slabs, with the film still strained.", "shortest_distance_across_A": "The shortest distance between an atom of the substrate and one of the film.", "contact_potential_eV": "The film's work function less the substrate's, on the bare faces that join.", "standard_errors": "Rough allowances for tied endings, a field in a slab, charge in r²SCAN's bands or a semimetal's gap on the k-mesh. They aren't statistical, and leave out the method's own error."}, "search": ["the learned potential PET-MAD, with D3's dispersion, relaxed 48 placings of 3 pairs of endings, and has a work of separation of 4.28 J/m² for this one", "Ru ends, before relaxing and in one cell of its face, in Ru, Ru at 2.1 Å", "Co₂MnSi ends, before relaxing and in one cell of its face, in Si, Co at 0.8 Å, Mn at 1.6 Å, Co at 2.4 Å", "the potential has no spin, and was given Ni in place of Co", "in the search, ferromagnetic Co₂MnSi kept its bulk's structure throughout"], "other_endings": ["in the same DFT with Co₂MnSi ending in Co, Mn at 0.8 Å, Co at 1.6 Å, Si at 2.4 Å, which ranks 0.29 J/m² behind: contact potential −0.92 eV and work of separation 4.48 J/m², with a bare work function of 4.22 eV for Co₂MnSi and Co–Ru nearest across (its joined cell's furthest atom, of Mn, moved 0.33 Å)", "in the same DFT with Co₂MnSi ending in Mn, Co at 0.8 Å, Si at 1.6 Å, Co at 2.4 Å, which ranks 0.61 J/m² behind: contact potential −1.00 eV and work of separation 4.16 J/m², with a bare work function of 4.14 eV for Co₂MnSi and Mn–Ru nearest across (its joined cell's furthest atom, of Ru, moved 0.66 Å)", "another pair of endings ties with the first, in this ranking or in the potential's alone, so its values could have come first"], "bonding": "shortest distance across 2.21 Å (Si–Ru, the film's atom first); contacts within 1.17 times their covalent radii and 0.7 Å of both atoms' shortest: Si–Ru 15.8 per nm² at 2.21–2.46 Å, Co–Ru 13.6 per nm² at 2.57–2.89 Å", "structure": {"cell_A": [[-1.35, 7.013, 0.0], [-5.398, -4.675, 0.0], [0.0, 0.0, 38.4]], "symbols": "Ru Ru Ru Ru Ru Ru Ru Ru Ru Ru Ru Ru Ru Ru Ru Ru Ru Ru Ru Ru Ru Ru Ru Ru Ru Ru Ru Ru Ru Ru Ru Ru Ru Ru Ru Ru Ru Ru Ru Ru Ru Ru Co Mn Co Si Co Mn Co Si Co Mn Co Si Co Mn Co Si Co Mn Co Si Co Mn Co Si Co Mn Co Si Co Mn Co Si Co Mn Co Si Co Mn Co Si Co Mn Co Si Co Mn Co Si", "substrate_atoms": 42, "positions_from_the_learned_potential_A": [[-4.05, -0.78, 7.28], [-2.7, -1.56, 9.34], [-4.05, -0.78, 11.49], [-2.7, -1.53, 13.61], [-4.05, -0.78, 15.88], [-2.64, -1.65, 17.96], [-5.4, 1.56, 7.28], [-4.05, 0.78, 9.34], [-5.4, 1.56, 11.49], [-4.08, 0.76, 13.61], [-5.4, 1.56, 15.8], [-4.0, 0.87, 17.96], [-2.7, 1.56, 7.28], [-1.35, 0.78, 9.34], [-2.7, 1.56, 11.49], [-1.33, 0.77, 13.6], [-2.72, 1.46, 15.66], [-1.38, 0.81, 17.87], [-4.05, 3.89, 7.28], [-2.7, 3.12, 9.34], [-4.05, 3.89, 11.49], [-2.7, 3.12, 13.62], [-4.12, 3.96, 15.66], [-2.7, 3.11, 17.49], [-5.4, -3.12, 7.28], [-5.4, 3.12, 9.34], [-5.4, -3.12, 11.49], [-5.42, 3.11, 13.6], [-5.39, -3.12, 15.8], [-5.35, 3.13, 17.87], [-1.35, 3.89, 7.28], [-5.4, -1.56, 9.34], [-1.35, 3.89, 11.49], [-5.36, -1.57, 13.61], [-1.26, 3.93, 15.66], [-5.5, -1.56, 17.96], [-1.35, -0.78, 7.28], [-1.35, 5.45, 9.34], [-1.35, -0.78, 11.49], [-1.35, 5.47, 13.6], [-1.35, -0.78, 15.8], [-1.36, 5.41, 17.87], [-1.35, 7.01, 31.12], [-3.15, 5.45, 30.35], [-2.25, 0.77, 29.59], [-1.35, 7.01, 28.83], [-3.15, 5.45, 28.06], [-2.25, 0.77, 27.3], [-1.35, 7.01, 26.54], [-3.15, 5.45, 25.77], [-2.25, 0.77, 25.01], [-1.35, 7.01, 24.24], [-3.15, 5.45, 23.48], [-2.25, 0.77, 22.72], [-1.35, 7.01, 21.95], [-3.15, 5.45, 21.19], [-2.25, 0.77, 20.43], [-1.35, 7.01, 19.66], [-2.7, 3.11, 31.12], [-4.5, 1.55, 30.35], [-4.95, 3.89, 29.59], [-2.7, 3.11, 28.83], [-4.5, 1.55, 28.06], [-4.95, 3.89, 27.3], [-2.7, 3.11, 26.54], [-4.5, 1.55, 25.77], [-4.95, 3.89, 25.01], [-2.7, 3.11, 24.24], [-4.5, 1.55, 23.48], [-4.95, 3.89, 22.72], [-2.7, 3.11, 21.95], [-4.5, 1.55, 21.19], [-4.95, 3.89, 20.43], [-2.7, 3.11, 19.66], [-4.05, -0.78, 31.12], [-0.45, 2.33, 30.35], [-0.9, 4.67, 29.59], [-4.05, -0.78, 28.83], [-0.45, 2.33, 28.06], [-0.9, 4.67, 27.3], [-4.05, -0.78, 26.54], [-0.45, 2.33, 25.77], [-0.9, 4.67, 25.01], [-4.05, -0.78, 24.24], [-0.45, 2.33, 23.48], [-0.9, 4.67, 22.72], [-4.05, -0.78, 21.95], [-0.45, 2.33, 21.19], [-0.9, 4.67, 20.43], [-4.05, -0.78, 19.66]], "relaxed_positions_A": [[-4.05, -0.78, 7.28], [-2.7, -1.56, 9.34], [-4.05, -0.78, 11.49], [-2.71, -1.54, 13.64], [-4.05, -0.78, 15.85], [-2.67, -1.62, 17.95], [-5.4, 1.56, 7.28], [-4.05, 0.78, 9.34], [-5.4, 1.56, 11.49], [-4.07, 0.76, 13.64], [-5.4, 1.55, 15.77], [-4.02, 0.84, 17.94], [-2.7, 1.56, 7.28], [-1.35, 0.78, 9.34], [-2.7, 1.56, 11.49], [-1.35, 0.78, 13.63], [-2.71, 1.52, 15.7], [-1.36, 0.79, 17.82], [-4.05, 3.89, 7.28], [-2.7, 3.12, 9.34], [-4.05, 3.89, 11.49], [-2.7, 3.12, 13.64], [-4.08, 3.93, 15.71], [-2.69, 3.12, 17.62], [-5.4, -3.12, 7.28], [-5.4, 3.12, 9.34], [-5.4, -3.12, 11.49], [-5.41, 3.11, 13.63], [-5.39, -3.11, 15.77], [-5.38, 3.12, 17.83], [-1.35, 3.89, 7.28], [-5.4, -1.56, 9.34], [-1.35, 3.89, 11.49], [-5.38, -1.57, 13.63], [-1.31, 3.91, 15.7], [-5.46, -1.56, 17.93], [-1.35, -0.78, 7.28], [-1.35, 5.45, 9.34], [-1.35, -0.78, 11.49], [-1.36, 5.46, 13.63], [-1.36, -0.78, 15.77], [-1.36, 5.44, 17.82], [-1.39, 7.01, 31.19], [-3.19, 5.45, 30.43], [-2.29, 0.78, 29.67], [-1.39, 7.01, 28.9], [-3.19, 5.45, 28.14], [-2.29, 0.78, 27.38], [-1.39, 7.01, 26.61], [-3.19, 5.45, 25.85], [-2.29, 0.78, 25.09], [-1.39, 7.01, 24.27], [-3.19, 5.45, 23.48], [-2.29, 0.76, 22.71], [-1.39, 7.01, 21.91], [-3.18, 5.45, 21.02], [-2.3, 0.75, 20.23], [-1.38, 7.01, 19.7], [-2.74, 3.11, 31.19], [-4.54, 1.56, 30.43], [-4.99, 3.89, 29.67], [-2.74, 3.11, 28.9], [-4.54, 1.56, 28.14], [-4.99, 3.89, 27.38], [-2.74, 3.11, 26.61], [-4.54, 1.56, 25.85], [-4.99, 3.89, 25.09], [-2.74, 3.11, 24.29], [-4.53, 1.56, 23.48], [-5.0, 3.9, 22.71], [-2.74, 3.11, 21.97], [-4.54, 1.56, 21.01], [-5.0, 3.93, 20.24], [-2.76, 3.1, 19.83], [-4.09, -0.78, 31.19], [-0.49, 2.33, 30.43], [-0.94, 4.67, 29.67], [-4.09, -0.78, 28.9], [-0.49, 2.33, 28.14], [-0.94, 4.67, 27.38], [-4.09, -0.78, 26.61], [-0.49, 2.33, 25.85], [-0.94, 4.67, 25.09], [-4.09, -0.78, 24.28], [-0.49, 2.34, 23.48], [-0.93, 4.68, 22.71], [-4.09, -0.78, 21.92], [-0.5, 2.33, 21.02], [-0.91, 4.66, 20.23], [-4.08, -0.78, 19.73]], "largest_force_eV_per_A": 0.075}, "run_times": ["structure search with the learned potential PET-MAD and D3 (90 atoms): 123 s on 16 vCPUs (Intel Xeon).", "r²SCAN+rVV10 relaxation of a slab in our DFT code, 8 runs (42 to 90 atoms): 67 to 4,009 s each on 16 vCPUs (AMD EPYC, Intel Xeon).", "r²SCAN+rVV10 single point of a slab in our DFT code, 3 runs (90 atoms): 378 to 1,167 s each on 60 vCPUs (AMD EPYC).", "r²SCAN+rVV10 single point of a slab in our DFT code, 4 runs (42 to 48 atoms): 43 to 173 s each on 16 vCPUs (AMD EPYC)."]}